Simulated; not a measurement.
{"formula": "SrAg2PdF6", "space_group": "P2_1/c", "property": "Bader charges", "method": {"name": "r²SCAN, with Bader's analysis of the density", "program": "our DFT code", "known_error": "In our tests on over 100 crystals, our DFT code's and VASP's mean charges of an element differed by 0.01 e in the median, and by about 0.3 e at most, in perchlorates, where our DFT code's match a calculation with all the electrons."}, "notes": ["Sites are numbered by element in the order of the structure's list, and are given only where an element's atoms differ by 0.05 e or more.", "A Bader charge is not an oxidation state: in a salt it's usually smaller, and in an alloy it also counts how the atoms share the space.", "Our own script averages the atoms' charges, and gives any maximum of the density on a bond between two like atoms of a non-metal or metalloid to those atoms.", "The remaining notes are on the crystal's structure and ground state.", "r²SCAN puts Cu's and Ag's filled d levels too high, so such a compound's gap is typically 1 to 2 eV too narrow, and can close."], "values": {"mean_charges_e": {"Ag": 0.76, "Sr": 1.73, "Pd": 1.09, "F": -0.72}, "charges_of_unlike_sites_e": {"F1": -0.69, "F2": -0.77, "F3": -0.72}, "mean_basin_volumes_Å3": {"Ag": 20.5, "Sr": 16.3, "Pd": 15.9, "F": 13.5}}, "structure": {"cell": {"a": 4.201, "b": 6.037, "c": 12.336, "beta": 99.37}, "sites": [["Ag", "4e", 0.3183, 0.0796, 0.7289], ["Sr", "2a", 0, 0, 0], ["Pd", "2d", 0.5, 0, 0.5], ["F", "4e", 0.1013, 0.6283, 0.9193], ["F", "4e", 0.172, 0.0166, 0.1989], ["F", "4e", 0.4376, 0.1993, 0.9347]], "relaxed_in": "r²SCAN", "starting_structure": "a calculated one from the Alexandria database"}, "ground_state": {"method": "r²SCAN", "program": "our DFT code", "energy_above_hull_meV_per_atom": 58, "magnetic_order": "none"}, "run_times": {"this_property": ["Our DFT code, r²SCAN single point with Bader charges (20 atoms, 126 k-points): 15 s on 16 vCPUs (AMD EPYC)."]}}